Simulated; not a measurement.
{"formula": "MnO2", "space_group": "Pbcn", "property": "relaxed structure and formation energy", "method": {"name": "r²SCAN+U (U = 1.7 eV on Mn)", "program": "dft", "known_error": "On oxides and halides with a U in our tests, it missed measured formation enthalpies by 0.03 eV per atom and volumes by 1% on average. Its competing phases and elements may have used any of our builds. Put on one zero, their energies agreed within 0.13 meV per atom in nine of ten, but about one magnetic run in fifty ended in another state."}, "notes": ["A learned potential took the relaxation's first steps, and DFT finished it. No distortion of lower symmetry was looked for, except any that an order of spins or orbitals brings, so the crystal may be unstable against one.", "The hull is built from a list of measured and predicted phases of these elements, in the same method. Most of those were relaxed by a learned potential and then loosely by DFT, which in a few left the potential's cell as it was.", "The energies of the metals with a U, and of O₂, F₂ and Cl₂, each have a shift that is fitted to measured formation enthalpies.", "The formation energy is relative to Mn's fitted energy and O₂'s fitted energy.", "In our tests on oxides, the gap in r²SCAN with a U missed measured ones by 0.5 eV on average, and was about as often too wide as too narrow.", "r²SCAN+U can choose the wrong magnetic order, or give one to a crystal that really has none."], "values": {"formation_energy_eV_per_atom": -1.817, "energy_above_hull_meV_per_atom": 18, "band_gap_eV": 1.21, "gap_is_direct": false, "least_direct_gap_eV": 1.41, "density_g_per_cm3": 5.28, "volume_Å3_per_atom": 9.12, "magnetic_order": "antiferromagnetic", "kind_of_order_is_decided_in_this_method": true, "net_moment_μB_per_formula_unit": 0.0, "dimensions_of_bonding": 3, "is_polar": false, "nearest_neighbours_Å": {"Mn–O": 1.88}, "neighbours": {"Mn": "6 O (4 at 1.88 and 2 at 1.91 Å) [MnO₆ octahedron, angles 82 to 96°]", "O": "3 Mn (2 at 1.88 and 1 at 1.91 Å)"}, "shortest_distances_of_other_pairs_Å": {"Mn–Mn": 2.84}, "lowest_mixture_of_other_formulas": [{"formula": "Mn7O13", "space_group": "P-1", "share_of_atoms": 0.952, "formation_energy_eV_per_atom": -1.853, "structure_is_by_analogy": true}, {"formula": "O2", "share_of_atoms": 0.048}], "energy_above_that_mixture_meV_per_atom": -52}, "measured": ["Measured on MnO2 (P42/mnm): band gap 0.26 eV (powder).", "Measured on MnO2 (β, P42/mnm): band gap 0.26 eV.", "Measured on MnO2 (pyrolusite, P42/mnm): band gap 0.25 eV.", "Measured on MnO2 (pyrolusite, P42/mnm): density 5.08 g/cm³.", "Measured on MnO2 (phase not stated): density 5.03 g/cm³ (298 K).", "Measured on MnO2 (pyrolusite, P42/mnm): density 5 g/cm³.", "Measured on MnO2 (pyrolusite, P42/mnm): formation enthalpy -520 kJ/mol (298 K).", "Measured on MnO2 (P42/mnm): formation enthalpy -520 kJ/mol (298 K, Kubaschewski thermochemical tables).", "Measured on MnO2 (pyrolusite, P42/mnm): formation enthalpy -520.03 kJ/mol (298 K).", "Measured on MnO2 (P42/mnm): volume 9.25 Å³/atom (diffraction).", "Measured on MnO2 (P42/mnm): volume 9.26 Å³/atom (diffraction)."], "structure": {"cell": {"a": 4.285, "b": 5.309, "c": 4.81}, "sites": [["Mn", "4c", 0, 0.1419, 0.25], ["O", "8d", 0.2336, 0.114, 0.5791]], "relaxed_in": "r²SCAN+U (U = 1.7 eV on Mn)", "before_relaxation": {"source": "a calculated one from the Open Quantum Materials Database", "space_group": "Pbcn", "cell": {"a": 4.33, "b": 5.343, "c": 4.848}, "sites": [["Mn", "4c", 0, 0.1454, 0.25], ["O", "8d", 0.2391, 0.1082, 0.5762]]}}, "notes_on_the_results": {"notes": ["Through its 6 O, Mn shares edges with 2 Mn, and corners with 8 Mn (Mn–O–Mn 128 to 129°).", "The crystal lies 18 meV per atom above another structure of this formula, a measured one (COD 1514234) in space group P4_2/mnm. That structure has a formation energy of −1.836 eV per atom and 9.3 Å³ per atom, and is listed with 6 atoms in its primitive cell. On its own mesh of k-points, that structure's gap is 0.7 eV in r²SCAN+U (a full calculation may find another magnetic order, and a gap that differs by about 1 eV).", "Occupations of the d shells' natural orbitals, out of 1 for each spin, with U = 1.7 eV on Mn: Mn, majority 0.99 × 3, 0.47, 0.46 and minority 0.33, 0.32, 0.16, 0.13, 0.12.", "The band gap is indirect, from the zone-boundary point k = (0.5, 0.5, 0) to a point near k = (0.04, 0, 0.19). The least direct gap lies at the zone-boundary point k = (0.5, 0.5, 0). Here k is in the reciprocal axes of the conventional cell."]}, "run_times": {"relaxation_and_ground_state": ["The learned potential PET-OMat, first guess at the structure, which DFT may not use (12 atoms): 9 s on 4 vCPUs (AMD EPYC).", "r²SCAN+U single point, 13 runs: from 7 s (12 atoms, 96 k-points, spin-polarised) to 37 s (12 atoms, 384 k-points, spin-polarised) on 4 vCPUs, summing to 2.7 min.", "r²SCAN+U single point, 11 runs (spin-polarised): from 6 s (24 atoms, 80 k-points, light settings) to 18 s (24 atoms, 180 k-points) on 16 vCPUs, summing to 1.8 min.", "r²SCAN+U relaxation, 3 runs (spin-polarised): from 11 s (12 atoms, 160 k-points, 7 steps) to 11 s (24 atoms, 48 k-points, 5 steps) on 16 vCPUs, summing to 33 s.", "r²SCAN+U single point with band energies, 3 runs (12 atoms, 360 k-points, spin-polarised): from 7 s (bands at 40 k-points) to 14 s (bands at 188 k-points) on 16 vCPUs (AMD EPYC), summing to 31 s.", "Together these used 57 vCPU-minutes."]}}